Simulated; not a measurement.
{"formula": "CuZn2AlS4", "space_group": "I-42m", "property": "point defect", "of": {"defect": "Cu vacancy"}, "method": {"name": "DD-RSH-CAM supercell at one k-point, with the atoms held where r²SCAN left them after a search in PBEsol, and corrected for its size", "program": "VASP 6.6.1, with our DFT code for the band gap and the permittivities, and pydefect 0.10.1 for the correction", "known_error": "This sort of defect wasn't checked systematically, but donors' levels deeper than 0.1 eV were 0.4 eV from measured ones on average, and anion vacancies' 0.2 eV."}, "notes": ["Charges from +1 to −1 were calculated, in a supercell of 48 atoms whose images lie 10.0 Å apart. There, at one mean-value k-point, away from Γ, VASP relaxed seven defect structures with PBEsol, and then, with r²SCAN, the best at each charge that the defect held. A relaxation stops, often at its first step in the second functional, once it is predicted to gain under 4 meV more in the first or 8 meV in the second, and that gain is counted. One that runs out of steps may have up to 50 meV left. The size correction (after Kumagai and Oba) uses a static permittivity of 8.3.", "The remaining notes are on the crystal's structure and ground state.", "r²SCAN puts Cu's and Ag's filled d levels too high, so such a compound's gap is typically 0.6 to 1.1 eV too narrow, and can close."], "structure": {"cell": {"a": 5.343, "c": 10.63}, "sites": [["Cu", "2a", 0, 0, 0], ["Zn", "4d", 0, 0.5, 0.25], ["Al", "2b", 0, 0, 0.5], ["S", "8i", 0.2463, 0.2463, 0.3786]], "relaxed_in": "r²SCAN", "starting_structure": "a calculated one, made by putting other elements into a structure from the Materials Project or the Crystallography Open Database and relaxing it with the learned potential PET-OMat"}, "values": {"host_band_gap_eV": 3.94, "stable_charges": [0, -1], "transition_levels": [{"charges": "0/-1", "above_valence_band_eV": 1.22, "below_conduction_band_eV": 2.72}]}, "ground_state": {"method": "r²SCAN", "program": "our DFT code", "energy_above_hull_meV_per_atom": 1, "magnetic_order": "none"}, "notes_on_the_results": {"notes": ["VASP then ran DD-RSH-CAM on three of the defect's structures and on the perfect cell, with the atoms held. Those are the states that were stable in r²SCAN or might become so, and the hybrid hasn't tested any other charge. The valence-band top is the perfect cell's highest level, moved by r²SCAN's step from its k-point to the true top, and the gap of 3.9 eV is DD-RSH-CAM's by our DFT code. DD-RSH-CAM's share of exact exchange falls from 100% at short range to 18% at long range, which is the inverse of the crystal's electronic permittivity, and is half way between at 0.4 Å. In our tests DD-RSH-CAM gives Cu₂O its measured gap, but makes those of CuCl, CuBr and CuI 0.5 to 0.8 eV too wide.", "As the Fermi level rises through the gap, the defect's charge goes from 0 to −1. (0/−1) lies 1.22 eV above the valence-band top and 2.72 eV below the conduction-band bottom. No positive state was found to be stable in the gap.", "Counting from the valence-band top, the study from r²SCAN's energies, in HSE06's gap of 3.1 eV, has (0/−1) shallow, about 0.18 eV from the valence-band top by a hydrogen-like model.", "At a charge of −1, its 4 nearest S (at first 2.31 Å away) move about 0.05 Å inwards. At a charge of 0, with one unpaired electron and 93% of the atoms' spin on one Cu, its 4 nearest S (at first 2.31 Å away) move about 0.05 Å inwards."]}, "run_times": {"this_property": ["Our DFT code, r²SCAN DFPT permittivity and Born charges with their ground state (8 atoms, 5×5×5 k-mesh, further k-points of its own for the field's response): 48 s on 4 vCPUs (Intel Xeon Platinum 8259CL).", "Our DFT code, RPA@r²SCAN dielectric matrix at one q-point with its ground state (8 atoms, 4 k-points, 633 empty bands, 150 eV screening cutoff): 10 s on 16 vCPUs (AMD EPYC).", "Our DFT code, DD-RSH-CAM single point (8 atoms, 75 k-points): 26 s on 16 vCPUs (Intel Xeon).", "Our DFT code, r²SCAN single point (8 atoms, 75 k-points): 4 s on 4 vCPUs (AMD EPYC).", "Our DFT code, HSE06 single point (8 atoms, 75 k-points): 24 s on 16 vCPUs (AMD EPYC).", "Our DFT code, r²SCAN single point with band energies (8 atoms, 147 k-points, bands at 4 k-points): 7 s on 4 vCPUs (AMD EPYC).", "Our DFT code, r²SCAN DFPT Γ-point phonons, permittivity and Born charges with their ground state (8 atoms, 5×5×5 k-mesh, further k-points of its own for the field's response): 45 s on 4 vCPUs (AMD EPYC 9R45).", "pydefect, finite-size charge corrections, 8 runs: 2 to 4 s each on 4 vCPUs (AMD EPYC), summing to 22 s.", "Its runs, timed or not, include those on the perfect crystal, and the semilocal search for the defect's structures."]}}